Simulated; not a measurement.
{"series": "Guests put into the same voids of amorphous TaN, in which only the guest changes", "guest": "Sn", "host": "amorphous TaN", "what": "One extra Sn atom, put in turn into each cell's roomiest void and the roomiest that lies 4.5 Å or more from that, and the lowest way that was found out of the place in which it comes to rest. That can be the site of a host atom, which it has pushed away. These are single hops, often uphill or with neighbours moving too, and not a path across the film.", "method": "Plane-wave PAW DFT in our DFT code, in neutral cells at the host's own lattice, with a Gaussian smearing of 0.1 eV and no vibrational terms. r²SCAN relaxed the atoms to about 0.025 eV/Å, and ran climbing-image elastic bands to 0.06, at the one k-point (¼, ¼, ¼) and without the program's default test that a top has only one unstable direction. Its energies are single points with a search for lower electronic states, on a shifted 2×2×2 mesh, with a smooth cutoff centred on 510 eV, and are extrapolated to no smearing. PBEsol and RPBE have the same structures, scaled to the host's volume in that functional, with no relaxation or search of their own, so a very low barrier can come out negative. They start from r²SCAN's state, or for a foreign guest from V to Ni afresh, with a moment on it.", "search": "The learned potential PET-MAD-S 1.6 let the guest fall, up to six times, to any lower state that it found within 2 Å or behind a barrier under 0.3 eV. It then pulled it in up to 16 directions until it rested in a well 2 Å or more away, and relaxed up to six of those paths. r²SCAN ran up to four of the lowest. From r²SCAN's start, another learned potential then made bands to up to 32 points around the guest, and r²SCAN ran up to three of the lowest. Where r²SCAN met a lower start, both searches proposed again from there, for up to six rounds in all. r²SCAN's lowest band from the last start that moves the guest 1.8 Å or more is given, with any that ends in a well preferred.", "definitions": "The solution energy is the cell's with the guest, less the host's and that of an atom of the guest's element. Where the host relaxed to a lower state once the guest was taken out, that state is the reference (host_settled_by_eV). The barrier is the path's top over its start, and the top over the element is the sum of those two. Any settling of the glass along the path counts in its top and end. Where the guest's resting place includes the chief moves of a still lower state, which the same cell reached once a guest was taken out in another run, that one is the reference (host_settled_in_another_run_by_eV). An element's reference is its crystal, relaxed in each functional: white (β) Sn. A rate is (kT/h) exp(−barrier/kT), with that prefactor assumed, for a guest that is already at the start. It ignores the hop back, and so is no rate of diffusion. Neighbours lie within 0.45 Å of the sum of the two covalent radii. Charges and volumes are Bader's, and are null where the program warned of unstable basins at or beside the guest, and for Be, whose charges proved erratic. Moments are Hirshfeld's, and in a host that is otherwise no magnet a small one on the cell alone may be an artefact. atoms_near lists those within 3.6 Å of the guest, by their x, y and z from it in Å. band is at the one k-point, and gives each image's distance of the guest from its start in Å, and its energy in eV. Of the other bands, an unfinished one was usually stopped as too high, so its top is no saddle, and one to no well ends under 0.05 eV below its top. band's_warnings are the program's own codes. estimated_change_at_a_relaxed_volume_eV comes from the pressures and the bulk modulus, and isn't included in any value.", "lab_check": "This missed its check. It rests on three loose measurements of Cu's activation energy, with a mark of 25% on average. The last probably includes the energy of solution, and our mean top over the element is 58% under it. We found no value that we could use for amorphous Ta–N, Ta–Si–N, Ti–Si–N, W–N or a carbide. In 32 scored cases in metallic glasses the same barrier was on average 53% off, and too low in all. So these single hops' barriers and rates shouldn't be taken for those of long-range diffusion. No solution energy was checked.", "known_errors": "Sites differ, so in nitrides and carbides a case's mean solution energy has a standard error of about 0.24 eV (34% of its typical size), and its mean barrier one of 0.23 eV (18%). In other hosts those are 0.16 eV (26%) and 0.18 eV (16%). A missed path leaves a barrier too high, and a missed site leaves a solution energy too high and usually its barrier too low. A settling of the glass that no run exposed counts as binding, and leaves a solution energy too low. The later rounds of the search lowered the first round's top by over 0.1 eV in 161 of 791 voids. In 5% of hops the motion across the top is chiefly the host's, so the barrier of the guest's own step may differ. In 15 cases, a search twice as hard from another seed moved 90 solution energies by a mean of 0.24 eV (31% of their mean size): 22 down and 14 up by over 0.1 eV, and at worst by 2.0. It moved 88 barriers by a mean of 0.29 eV (22% of their mean size): 22 down and 24 up by over 0.1 eV, and at worst by 2.5. It moved those 15 cases' mean barriers by a mean of 0.16 eV (12% of their mean size). Going from the one k-point to the mesh moved 1309 barriers of voids and vacancies by a mean of 0.05 eV (5% of their mean size), and a 3×3×3 mesh then moved 16 voids' barriers by a mean of 0.02 eV (1% of their mean size). VASP's r²SCAN, on the same structures, differed from 23 barriers by a mean of 0.005 eV (0.5% of their mean size). The test of a top's order left 13 voids' barriers unchanged, 12 of them in metallic glasses. Three more, in trial cells of nitrides, gave no comparison, as the repeat found a lower start. No larger cell was tried.", "the_host": {"cells": "3 periodic cells with no surface, chosen from four or five for a low energy and no strong Bragg peak, though so small a cell can be partly ordered or demixed. Learned potentials quenched them from the melt (NEP89, under 1 GPa, at about 600 K/ps; PET-MAD-S 1.6 at about 300 K/ps), with springs to keep hot anions from pairing. The learned PET-MAD-S 1.6 annealed each briefly and kept whichever of 430 or more local disturbances, swaps of unlike atoms among them, lowered it, and r²SCAN relaxed it to about zero stress. Such a glass can still settle further, and a deposited film can be more porous, less pure or crystalline.", "atoms_in_a_cell": {"N": 56, "Ta": 56}, "in_r²SCAN_without_spin": {"density_g_cm3": 13.41, "one_cell's_rough_bulk_modulus_GPa": 250, "states_at_the_Fermi_level_per_eV_and_atom": 0.26, "mean_Bader_charges_e": {"N": -1.7, "Ta": 1.7}}}, "over_the_voids": {"solution_energy_eV": {"count": 6, "mean": {"PBEsol": 1.73, "RPBE": 2.1}, "r²SCAN's_range": [0.55], "r²SCAN's_standard_error": 0.35, "methods'_agreement_beyond_0.05_eV": {"on_each_member's_sign": {"agree": 6, "disagree": 0}, "on_each_pair's_order": {"agree": 12, "disagree": 2, "too_close_to_tell": 1}}}, "barrier_eV": {"count": 6, "mean": {"r²SCAN": 2.54, "PBEsol": 2.51, "RPBE": 2.3}, "r²SCAN's_range": [4.22], "r²SCAN's_standard_error": 0.47, "methods'_agreement_beyond_0.05_eV": {"on_each_member's_sign": {"agree": 6, "disagree": 0}, "on_each_pair's_order": {"agree": 14, "disagree": 1}}}, "top_over_the_element_eV": {"count": 6, "mean": {"r²SCAN": 4.56, "PBEsol": 4.25, "RPBE": 4.41}, "r²SCAN's_standard_error": 0.3, "methods'_agreement_beyond_0.05_eV": {"on_each_member's_sign": {"agree": 6, "disagree": 0}, "on_each_pair's_order": {"agree": 13, "disagree": 2}}}}, "voids": [{"cell": 1, "barrier_eV": {"RPBE": 1.92}, "end_over_start_eV": {"PBEsol": 1.34, "RPBE": 1.24}, "log10_of_the_hop's_rate_per_s": {"100 °C": {"r²SCAN": -11.8, "PBEsol": -14.4, "RPBE": -13.0, "spread": 2.6}, "400 °C": {"r²SCAN": -0.5, "PBEsol": -2.0, "RPBE": -1.2, "spread": 1.5}}, "in_r²SCAN": {"start's_distance_from_the_void_Å": 0.4, "at_the_start": {"neighbours": {"Ta": {"count": 8, "shortest_Å": 2.73, "mean_Å": 2.94}}, "charge_e": -0.15, "volume_Å³": 19.4, "moment_μB": 0.0}, "host_atoms_displaced_over_1_Å_at_the_start": {}, "rise_in_the_cell's_pressure_on_insertion_GPa": 2.02, "estimated_change_at_a_relaxed_volume_eV": {"solution_energy": -0.07, "barrier": -0.04}, "at_the_top": {"neighbours": {"N": {"count": 2, "shortest_Å": 2.26, "mean_Å": 2.38}, "Ta": {"count": 7, "shortest_Å": 2.73, "mean_Å": 2.93}}, "charge_e": -0.01, "volume_Å³": 20.4, "moment_μB": 0.0}, "moving_most_across_the_top": "Ta, 3.2 Å from the guest", "at_the_end": {"neighbours": {"N": {"count": 2, "shortest_Å": 2.21, "mean_Å": 2.35}, "Ta": {"count": 6, "shortest_Å": 2.72, "mean_Å": 2.85}}, "charge_e": 0.0, "volume_Å³": 20.8, "moment_μB": 0.0}, "jump_Å": 2.24, "neighbours_left_behind": 5, "other_atoms_that_moved_over_1_Å": ["N 2.1", "Ta 2.0"], "band": [[0.0, 0.0], [0.2, 0.91], [0.4, 0.89], [0.5, 0.68], [0.9, 0.73], [1.6, 1.08], [1.0, 0.34], [1.7, 1.26], [1.9], [2.1, 1.78], [2.2, 1.13]], "other_bands'_tops_eV": ["4.71 (unfinished)", "5.11 (unfinished)"], "moved_with_spin": false, "rise_in_the_cell's_pressure_from_start_to_top_GPa": 0.48}}, {"cell": 1, "solution_energy_eV": {"r²SCAN": 0.55, "PBEsol": 0.58, "RPBE": 0.71}, "barrier_eV": {"r²SCAN": 4.22, "PBEsol": 4.09, "RPBE": 3.67}, "top_over_the_element_eV": {"r²SCAN": 4.76, "PBEsol": 4.66, "RPBE": 4.38}, "end_over_start_eV": {"r²SCAN": 3.56, "PBEsol": 3.56, "RPBE": 3.05}, "log10_of_the_hop's_rate_per_s": {"100 °C": {"r²SCAN": -44.0, "PBEsol": -42.3, "RPBE": -36.7, "spread": 7.3}, "400 °C": {"r²SCAN": -18.4, "PBEsol": -17.5, "RPBE": -14.3, "spread": 4.1}}, "host_settled_in_another_run_by_eV": {"r²SCAN": 0.23}, "in_r²SCAN": {"start's_distance_from_the_void_Å": 0.5, "at_the_start": {"neighbours": {"N": {"count": 1, "shortest_Å": 2.34, "mean_Å": 2.34}, "Ta": {"count": 9, "shortest_Å": 2.69, "mean_Å": 3.09}}, "charge_e": -0.3, "volume_Å³": 22.6, "moment_μB": 0.0}, "host_atoms_displaced_over_1_Å_at_the_start": {"N": 5, "Ta": 1}, "rise_in_the_cell's_pressure_on_insertion_GPa": 3.06, "estimated_change_at_a_relaxed_volume_eV": {"solution_energy": -0.19, "barrier": -0.29}, "at_the_top": {"neighbours": {"N": {"count": 2, "shortest_Å": 2.44, "mean_Å": 2.45}, "Ta": {"count": 7, "shortest_Å": 2.69, "mean_Å": 2.95}}, "charge_e": -0.17, "volume_Å³": 21.8, "moment_μB": 0.0}, "moving_most_across_the_top": "N, 2.5 Å from the guest", "at_the_end": {"neighbours": {"Ta": {"count": 8, "shortest_Å": 2.65, "mean_Å": 3.04}}, "charge_e": -0.5, "volume_Å³": 24.9, "moment_μB": 0.0}, "jump_Å": 2.26, "neighbours_left_behind": 6, "other_atoms_that_moved_over_1_Å": ["N 2.3", "N 1.5", "Ta 1.2"], "band": [[0.0, 0.0], [0.0, 0.18], [0.1, 0.61], [0.1, 0.83], [0.1, 1.61], [0.5, 2.29], [1.4, 3.53], [1.9, 4.26], [2.1, 3.81], [2.2, 3.65], [2.3, 3.55]], "other_bands'_tops_eV": ["4.45", "7.23 (unfinished)", "8.20 (unfinished)", "5.58 (unfinished)"], "moved_with_spin": false, "rise_in_the_cell's_pressure_from_start_to_top_GPa": 1.98}}, {"cell": 2, "doubts": ["Some of these results are doubtful; see the notes after them."], "barrier_eV": {"PBEsol": 1.51, "RPBE": 1.42}, "end_over_start_eV": {"PBEsol": 0.96, "RPBE": 1.01}, "log10_of_the_hop's_rate_per_s": {"100 °C": {"r²SCAN": -8.0, "PBEsol": -7.5, "RPBE": -6.3, "spread": 1.7}, "400 °C": {"r²SCAN": 1.6, "PBEsol": 1.9, "RPBE": 2.5, "spread": 0.9}}, "host_settled_by_eV": {"r²SCAN": 0.56}, "in_r²SCAN": {"start's_distance_from_the_void_Å": 2.9, "at_the_start": {"neighbours": {"N": {"count": 2, "shortest_Å": 2.24, "mean_Å": 2.35}, "Ta": {"count": 9, "shortest_Å": 2.6, "mean_Å": 3.0}}, "charge_e": 0.08, "volume_Å³": 19.1, "moment_μB": 0.0}, "host_atoms_displaced_over_1_Å_at_the_start": {"N": 2}, "rise_in_the_cell's_pressure_on_insertion_GPa": 2.44, "estimated_change_at_a_relaxed_volume_eV": {"solution_energy": -0.17, "barrier": -0.11}, "at_the_top": {"neighbours": {"N": {"count": 2, "shortest_Å": 2.05, "mean_Å": 2.22}, "Ta": {"count": 6, "shortest_Å": 2.62, "mean_Å": 2.97}}, "charge_e": 0.42, "volume_Å³": 20.6, "moment_μB": 0.0}, "moving_most_across_the_top": "the guest", "at_the_end": {"neighbours": {"N": {"count": 3, "shortest_Å": 2.26, "mean_Å": 2.35}, "Ta": {"count": 8, "shortest_Å": 2.8, "mean_Å": 3.08}}, "charge_e": 0.6, "volume_Å³": 18.0, "moment_μB": 0.0}, "jump_Å": 2.76, "neighbours_left_behind": 6, "other_atoms_that_moved_over_1_Å": ["N 1.1"], "band": [[0.0, 0.0], [0.3, 0.26], [0.8, 1.13], [1.2, 1.57], [1.7, 1.38], [2.0, 1.11], [2.3, 0.96], [2.4, 0.92], [2.4, 1.16], [2.6, 1.36], [2.8, 1.3]], "band's_warnings": ["neb_end_point"], "other_bands'_tops_eV": ["1.57", "3.53", "4.13 (unfinished)", "4.66 (unfinished)"], "moved_with_spin": false, "rise_in_the_cell's_pressure_from_start_to_top_GPa": 0.87}, "notes_on_the_results": {"doubts": ["The host settled by 0.6 eV around this guest, so its cell is no longer quite the one that other guests met."]}}, {"cell": 2, "solution_energy_eV": {"r²SCAN": 2.4, "PBEsol": 1.93, "RPBE": 2.53}, "barrier_eV": {"r²SCAN": 2.62, "PBEsol": 2.59}, "top_over_the_element_eV": {"r²SCAN": 5.02, "PBEsol": 4.52, "RPBE": 4.8}, "end_over_start_eV": {"r²SCAN": 1.91, "PBEsol": 1.85, "RPBE": 1.56}, "log10_of_the_hop's_rate_per_s": {"100 °C": {"r²SCAN": -22.5, "PBEsol": -22.0, "RPBE": -17.8, "spread": 4.7}, "400 °C": {"r²SCAN": -6.5, "PBEsol": -6.2, "RPBE": -3.9, "spread": 2.6}}, "in_r²SCAN": {"start's_distance_from_the_void_Å": 1.5, "at_the_start": {"neighbours": {"N": {"count": 2, "shortest_Å": 2.05, "mean_Å": 2.14}, "Ta": {"count": 8, "shortest_Å": 2.95, "mean_Å": 3.2}}, "charge_e": 1.0, "volume_Å³": 17.6, "moment_μB": 0.0}, "host_atoms_displaced_over_1_Å_at_the_start": {"Ta": 1}, "rise_in_the_cell's_pressure_on_insertion_GPa": 1.9, "estimated_change_at_a_relaxed_volume_eV": {"solution_energy": -0.07, "barrier": -0.25}, "at_the_top": {"neighbours": {"N": {"count": 4, "shortest_Å": 2.07, "mean_Å": 2.17}, "Ta": {"count": 6, "shortest_Å": 2.71, "mean_Å": 3.07}}, "charge_e": 1.18, "volume_Å³": 16.5, "moment_μB": 0.0}, "moving_most_across_the_top": "N, 2.1 Å from the guest", "at_the_end": {"neighbours": {"N": {"count": 2, "shortest_Å": 2.08, "mean_Å": 2.16}, "Ta": {"count": 7, "shortest_Å": 2.8, "mean_Å": 3.02}}, "charge_e": 0.63, "volume_Å³": 18.3, "moment_μB": 0.0}, "jump_Å": 2.28, "neighbours_left_behind": 6, "other_atoms_that_moved_over_1_Å": ["N 1.6"], "band": [[0.0, 0.0], [0.1, -0.03], [0.4, 0.12], [0.9, 0.74], [1.1, 1.34], [1.3, 1.86], [1.5, 2.26], [1.7, 2.53], [1.9, 2.38], [2.1, 1.96], [2.3, 1.88]], "band's_warnings": ["neb_end_point"], "other_bands'_tops_eV": ["3.22 (unfinished)", "3.44 (unfinished)"], "moved_with_spin": false, "rise_in_the_cell's_pressure_from_start_to_top_GPa": 2.32}}, {"cell": 3, "log10_of_the_hop's_rate_per_s": {"100 °C": {"r²SCAN": -6.5, "PBEsol": -10.5, "RPBE": -4.7, "spread": 5.8}, "400 °C": {"r²SCAN": 2.4, "PBEsol": 0.2, "RPBE": 3.4, "spread": 3.2}}, "in_r²SCAN": {"start's_distance_from_the_void_Å": 1.2, "at_the_start": {"neighbours": {"N": {"count": 2, "shortest_Å": 2.4, "mean_Å": 2.47}, "Ta": {"count": 7, "shortest_Å": 2.76, "mean_Å": 2.95}}, "charge_e": 0.23, "volume_Å³": 19.3, "moment_μB": 0.0}, "host_atoms_displaced_over_1_Å_at_the_start": {"N": 1, "Ta": 1}, "rise_in_the_cell's_pressure_on_insertion_GPa": 2.56, "estimated_change_at_a_relaxed_volume_eV": {"solution_energy": -0.12, "barrier": -0.32}, "at_the_top": {"neighbours": {"N": {"count": 1, "shortest_Å": 2.16, "mean_Å": 2.16}, "Ta": {"count": 7, "shortest_Å": 2.56, "mean_Å": 2.92}}, "charge_e": -0.13, "volume_Å³": 21.8, "moment_μB": 0.0}, "moving_most_across_the_top": "the guest", "at_the_end": {"neighbours": {"N": {"count": 1, "shortest_Å": 2.2, "mean_Å": 2.2}, "Ta": {"count": 8, "shortest_Å": 2.57, "mean_Å": 2.93}}, "charge_e": -0.03, "volume_Å³": 19.7, "moment_μB": 0.0}, "jump_Å": 2.51, "neighbours_left_behind": 4, "other_atoms_that_moved_over_1_Å": ["Ta 1.5"], "band": [[0.0, 0.0], [0.2, 0.27], [0.3, 0.82], [0.4, 1.43], [0.5, 1.62], [0.9, 1.54], [1.2, 1.49], [1.8], [2.4, 1.39], [2.5, 1.35], [2.5, 1.24]], "other_bands'_tops_eV": ["2.77 (unfinished)", "3.04 (unfinished)", "5.10 (unfinished)"], "moved_with_spin": false, "rise_in_the_cell's_pressure_from_start_to_top_GPa": 2.44}}, {"cell": 3, "took_the_site_of_a_host_atom": "N", "solution_energy_eV": {"r²SCAN": 1.95, "PBEsol": 1.99, "RPBE": 2.11}, "barrier_eV": {"PBEsol": 3.15, "RPBE": 3.23}, "top_over_the_element_eV": {"PBEsol": 5.14, "RPBE": 5.34}, "end_over_start_eV": {"PBEsol": 3.11, "RPBE": 3.09}, "log10_of_the_hop's_rate_per_s": {"100 °C": {"r²SCAN": -35.5, "PBEsol": -29.6, "RPBE": -30.8, "spread": 5.9}, "400 °C": {"r²SCAN": -13.7, "PBEsol": -10.4, "RPBE": -11.1, "spread": 3.3}}, "host_settled_in_another_run_by_eV": {"r²SCAN": 0.38}, "in_r²SCAN": {"start's_distance_from_the_void_Å": 1.3, "at_the_start": {"neighbours": {"Ta": {"count": 9, "shortest_Å": 2.75, "mean_Å": 2.97}}, "charge_e": -0.86, "volume_Å³": 23.6, "moment_μB": 0.0}, "host_atoms_displaced_over_1_Å_at_the_start": {"N": 4, "Ta": 1}, "rise_in_the_cell's_pressure_on_insertion_GPa": 4.09, "estimated_change_at_a_relaxed_volume_eV": {"solution_energy": -0.33, "barrier": -0.19}, "at_the_top": {"neighbours": {"N": {"count": 1, "shortest_Å": 2.43, "mean_Å": 2.43}, "Ta": {"count": 8, "shortest_Å": 2.67, "mean_Å": 3.0}}, "charge_e": -0.76, "volume_Å³": 25.3, "moment_μB": 0.0}, "moving_most_across_the_top": "the guest", "at_the_end": {"neighbours": {"Ta": {"count": 7, "shortest_Å": 2.66, "mean_Å": 2.9}}, "charge_e": -0.83, "volume_Å³": 24.9, "moment_μB": 0.0}, "jump_Å": 2.2, "neighbours_left_behind": 5, "other_atoms_that_moved_over_1_Å": ["N 2.2", "Ta 1.4"], "band": [[0.0, 0.0], [0.1, 0.26], [0.1, 1.2], [0.2, 1.88], [0.3, 2.52], [0.3, 3.51], [0.3, 3.3], [0.3, 2.82], [0.6, 3.26], [1.4, 3.68], [2.2, 3.42]], "other_bands'_tops_eV": ["4.53", "6.12", "4.38 (to no well)", "4.50 (unfinished)", "6.39 (unfinished)"], "moved_with_spin": false, "rise_in_the_cell's_pressure_from_start_to_top_GPa": 1.1}}], "run_times": ["a search for paths on the learned potential PET-MAD-S 1.6 (113 atoms): 5,582 s on 16 vCPUs (AMD EPYC).", "r²SCAN relaxations and elastic bands in our DFT code, for a guest in a void, 19 runs (113 atoms): 25 to 163 s each on one H200.", "searches for saddles and their ends with a learned potential, and not DFT, 9 runs (113 atoms): 68 to 157 s each on one shared H100.", "searches for lower electronic states, and single points in r²SCAN, PBEsol and RPBE, in our DFT code, 8 runs (112 to 113 atoms): 40 to 121 s each on one H200.", "a search for paths on the learned potential PET-MAD-S 1.6, 4 runs (113 atoms): 1,543 to 3,436 s each on 4 vCPUs (AMD EPYC).", "r²SCAN relaxation of an element's crystal in our DFT code (2 atoms): 33 s on 8 vCPUs (AMD EPYC).", "PBEsol relaxation of an element's crystal in our DFT code (2 atoms): 26 s on 8 vCPUs (AMD EPYC).", "RPBE relaxation of an element's crystal in our DFT code (2 atoms): 28 s on 8 vCPUs (AMD EPYC).", "searches for lower electronic states, and single points in r²SCAN, PBEsol and RPBE, in our DFT code, 2 runs (112 atoms): 44 s each on one H100."]}